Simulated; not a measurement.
{"property": "binding of a point defect to a dislocation", "host": "AlN", "host_structure": "wurtzite", "dislocation": "threading screw (c-type) dislocation", "burgers_vector": "[0001], 4.98 Å long", "line": "[0001]", "form": "a bonding from a further search", "defect": "S in place of N", "series": ["Substitutes for N, and its vacancy, at the threading screw (c-type) dislocation in AlN, by defect", "S in place of N at the dislocations of AlN, by dislocation"], "definition": "The defect's energy in the perfect crystal less that at its best place found at the core, each over the same cell without it, so that a positive value means attraction. The defect is defined by the atoms added and removed, and may take any shape. The main value has the Fermi level at the middle of each method's own gap, and on each side the charge that HSE06 makes stable there, among those found. The cores' own bands keep their filling.", "cell": "A periodic cell of 672 atoms, 10.0 Å long along the line, has two straight dislocations of opposite sign. Each lies 19 Å from the nearest other, and the cell was strained to cancel its mean stress, except along the line. One dislocation takes the defect.", "method": "Plane-wave PAW DFT in our DFT code, at 0 K, with no vibrations or spin–orbit coupling. Every run has a cutoff of 330 eV (the middle of its fade, and below the program's default for many elements) and Gaussian smearing of 0.01 eV. r²SCAN relaxed the structures, at its own lattice. The values in HSE06 and a dielectric-dependent r²SCAN hybrid (23.6% exact exchange, which is 1/ε∞ in r²SCAN) are single points on those. Each supercell's energy follows our DFT code's search for lower electronic states, magnetic ones included. The reference is a perfect supercell of 672 atoms with the same length along the line. Forces are under 0.02 eV/Å, at the k-point (¼, ¼, ¼). Charged cells have Kumagai and Oba's correction, with r²SCAN's static permittivity (a mean of 8.2), and the two cells are aligned by the potential at the atoms farthest from the cores. A charge counts only where our own test finds its carriers bound to the defect, and not spread through the cell or along a core. A carrier that only a hybrid's own relaxation would trap is missed.", "search": "At the core the learned potential PET-MAD made 62 relaxations, from unlike sites and from random leaps. At each charge of the main search another learned potential relaxed 42 starts. DFT relaxed 10 structures: the lowest of those and some sites picked for their strain or bonding, and at other charges its own lowest. The perfect crystal was searched likewise, with 3 in DFT.", "known_errors": "This kind of calculation missed its small check against measurements. In Si, r²SCAN binds neutral O 44% and neutral B 90% more strongly than measured, and neutral Au 53% more weakly, though measurements average over sites. A weaker check of sites, mostly against images of nitride alloys, passed with 9 of 10: in eight cases in GaN, AlN and diamond (four from one experiment) r²SCAN puts the solute on the observed side of the core, as its size alone would, and in GaN it picks the dislocation that gathers more Al, but not the one that gathers more Mg. Binding energies in other hosts, and the charge levels, are unchecked. In 15 repeats, a cell with 1.8 times the atoms changed r²SCAN's binding by 0.025 eV (3%) on average, and by up to 0.08 eV (20%) for a charged dopant in GaAs. In 5, a longer line changed it by 0.016 eV (1%) on average. In 29 random cases, two searches from different seeds, one twice as wide and neither with exchanges of atoms, gave main values within 0.05 eV in 25. For a vacancy and an interstitial in SiC they differed by 0.6 and 0.7 eV (19 and 66%). In 6 cases the energy at some charge differed by over 0.1 eV, so the other charges and the levels are less sure. On 67 bindings in 14 semiconductors, r²SCAN in VASP differed by 0.024 eV (2%) on average, and at most by 0.18 eV (43%), for Cu in InP. That leaves out five in which VASP ended in another spin state, and those in which it gave no value. In 58 tests of r²SCAN, PBEsol and RPBE on small cells, these settings gave forces within 0.5% of those at 600 eV with the default cores.", "charge": {"at_the_core": 1, "in_the_perfect_crystal": 1}, "binding_energy_eV": {"r²SCAN": 3.1, "dielectric-dependent r²SCAN hybrid": 3.21}, "by_charge": {"+2": {"r²SCAN at the core": "4 Al + 2 N at 2.40–2.81 Å, 1.0 μB, but not stable while the clean core is neutral, so the core itself may hold these carriers", "r²SCAN in the perfect crystal": "not calculated"}, "+1": {"r²SCAN at the core": "5 Al + 2 N at 2.40–2.98 Å, 0.0 μB", "r²SCAN in the perfect crystal": "4 Al at 2.21–2.26 Å, 0.0 μB", "binding_eV": {"r²SCAN": 3.1}}, "0": {"r²SCAN at the core": "5 Al + 2 N at 2.36–2.89 Å, 1.0 μB", "r²SCAN in the perfect crystal": "leaves electrons in a band"}, "−1": {"r²SCAN at the core": "not calculated", "r²SCAN in the perfect crystal": "leaves electrons in a band"}}, "charge_levels": {"about": "Transitions between the charges that count, in eV above the perfect crystal's valence edge, so with no shallow, hydrogen-like ones. HSE06 has only the charges that r²SCAN makes stable, or nearly so, in or near its gap, at the core or in the crystal. The core's are given only within the window in which the clean core stays neutral, as judged by the clean array's bands and by opening or forming a bond to trap two carriers, with like trials of one. Here it's narrowed by a deeper trap, which separate runs found by relaxing a guest's charged form without the guest.", "r²SCAN": {"crystal's_gap": 4.91, "in_the_perfect_crystal": "none found", "window": [1.14, 3.24], "binding_eV_with_the_Fermi_level_at_the_window's_ends": [3.1]}, "HSE06": {"crystal's_gap": 5.59, "in_the_perfect_crystal": "none found", "window": [1.78, 3.77]}}, "by_place": {"about": "r²SCAN's binding at each unlike place that it relaxed, with the charge +1 there and in the perfect crystal.", "columns": ["x from the core's middle (Å)", "y", "the clean site's volume (% over the crystal's)", "nearest atoms", "binding (eV)"], "rows": [[-0.9, -1.6, 24.5, "5 Al + 2 N at 2.40–2.98 Å", 3.1], [-2.6, 0.9, 5.2, "4 Al + 2 N at 2.34–2.84 Å", 2.21], [-0.1, -0.3, 2.0, "4 Al + 3 N at 2.26–2.78 Å", 0.73], [9.3, 9.9, 0.2, "4 Al at 2.21–2.26 Å", 0.09, "between the dislocations"], [-1.8, -2.1, -9.0, "4 Al + 2 N at 2.14–2.63 Å", -1.05]]}, "structures_in_r²SCAN": {"about": "Of the main states. Atoms are given in Å from the guest, with z along the line, and at the core y normal to {1-100}. The crystal's nearest neighbours are 1.89 Å apart. A Löwdin charge depends on its basis, and suits only a comparison of the two places.", "clean_core": {"period_ang": 9.96, "in_9.96_ang_of_line": {"rings_of_3_4_5_or_7_atoms": {"4": 4}, "atoms_without_their_four_usual_neighbours": {"Al bonded to 3 N": 4, "N bonded to 3 Al": 4}}, "shortest_and_longest_bonds_ang": {"Al–N": [1.75, 2.12]}, "least_and_greatest_bond_angle_deg": [82, 162]}, "at_the_core": {"ang_from_the_core's_middle": 1.8, "clean_site's_Voronoi_volume_percent_over_the_crystal's": 24.5, "clean_site's_neighbours": {"Al": 3}, "electron's_potential_energy_at_the_clean_site_over_the_far_atoms'_eV": 0.49, "nearest_atoms": "5 Al + 2 N at 2.40–2.98 Å", "ang_off_its_site": 0.67, "host_atoms_that_moved_over_0.3_bonds": 1, "Lowdin_charge_e": -0.23, "moment_added_to_the_cell_muB": 0.0, "charge_correction_eV": 0.05, "atoms": ["S 0.00 0.00 0.00", "Al -2.26 0.81 -0.07", "Al -0.64 -2.16 0.86", "Al 1.31 0.77 1.96", "Al 2.44 -0.32 -0.63", "N -2.14 0.58 1.87", "N 2.64 -0.26 1.25", "Al -0.97 -0.16 -2.81", "N 0.49 0.82 -2.95", "N 0.97 -2.97 0.53", "N -0.74 -1.98 -2.37", "Al 0.96 3.03 0.47", "Al 0.82 -2.87 -1.39", "Al -0.74 -0.42 3.19"]}, "in_the_perfect_crystal": {"nearest_atoms": "4 Al at 2.21–2.26 Å", "ang_off_its_site": 0.03, "host_atoms_that_moved_over_0.3_bonds": 0, "Lowdin_charge_e": -0.24, "moment_added_to_the_cell_muB": 0.0, "charge_correction_eV": 0.06, "atoms": ["S 0.00 0.00 0.00", "Al -1.81 1.04 0.74", "Al 1.81 1.04 0.74", "Al 0.00 -2.09 0.74", "Al 0.00 0.00 -2.26", "N 0.00 -1.84 -2.51", "N 1.59 0.92 -2.51", "N -1.59 0.92 -2.51", "Al 0.00 0.00 3.12", "N 1.58 0.91 2.58", "N -1.58 0.91 2.58", "N 0.00 -1.83 2.58", "N 3.17 0.01 0.04", "N 1.58 -2.74 0.04", "N -3.17 0.01 0.04", "N -1.59 2.74 0.04", "N 1.59 2.74 0.04", "N -1.58 -2.74 0.04"]}}, "run_times": ["r²SCAN relaxation of the host alone in the dipole's cell, with a search for lower electronic states, in our DFT code (672 atoms): 553 s on 16 vCPUs (AMD EPYC).", "a search of a defect's sites and shapes, with the learned potential PET-MAD, 2 runs (672 atoms): 268 to 431 s each on 16 vCPUs (AMD EPYC).", "r²SCAN relaxation of the defect in the dipole's cell, with a search for lower electronic states, in our DFT code, 10 runs (672 atoms): 23 to 75 s each on one H100.", "relaxations with a learned potential, and not DFT, 7 runs (672 atoms): 5 to 34 s each on one shared H100.", "r²SCAN relaxation of the host after the guest has left, in the dipole's cell, with a search for lower electronic states, in our DFT code, 5 runs (672 atoms): 24 to 42 s each on one H100.", "HSE06 single point of the defect in the dipole's cell, with a search for lower electronic states, in our DFT code, 3 runs (672 atoms): 40 to 46 s each on one H100.", "HSE06 single point of the host alone in the dipole's cell, with a search for lower electronic states, in our DFT code (672 atoms): 37 s on one H200.", "r²SCAN relaxation of carriers that the clean core traps, in the dipole's cell, with a search for lower electronic states, in our DFT code, 11 runs (672 atoms): 645 to 8,561 s each on 16 vCPUs (AMD EPYC, Intel Xeon).", "r²SCAN relaxation of the host after the guest has left, in the dipole's cell, with a search for lower electronic states, in our DFT code, 3 runs (672 atoms): 529 to 1,340 s each on 16 vCPUs (AMD EPYC, Intel Xeon).", "HSE06 single point of carriers that the clean core traps, in the dipole's cell, with a search for lower electronic states, in our DFT code, 4 runs (672 atoms): 1,423 to 1,816 s each on 32 vCPUs (AMD EPYC 9755, Intel Xeon).", "dielectric-dependent r²SCAN hybrid single point of the defect in the dipole's cell, with a search for lower electronic states, in our DFT code (672 atoms): 54 s on one H100.", "dielectric-dependent r²SCAN hybrid single point of the host alone in the dipole's cell, with a search for lower electronic states, in our DFT code (672 atoms): 53 s on one H200.", "r²SCAN relaxation of the host alone in the perfect supercell, with a search for lower electronic states, in our DFT code (672 atoms): 371 s on 16 vCPUs (AMD EPYC).", "r²SCAN relaxation of the defect in the perfect supercell, with a search for lower electronic states, in our DFT code, 3 runs (672 atoms): 23 to 38 s each on one H100.", "HSE06 single point of the defect in the perfect supercell, with a search for lower electronic states, in our DFT code (672 atoms): 41 s on one H100.", "HSE06 single point of the host alone in the perfect supercell, with a search for lower electronic states, in our DFT code (672 atoms): 45 s on one H200.", "dielectric-dependent r²SCAN hybrid single point of the defect in the perfect supercell, with a search for lower electronic states, in our DFT code (672 atoms): 59 s on one H100.", "dielectric-dependent r²SCAN hybrid single point of the host alone in the perfect supercell, with a search for lower electronic states, in our DFT code (672 atoms): 54 s on one H200."]}